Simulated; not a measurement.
{"fragment": "MoO(OH)Cl2", "formula": "MoHO2Cl2", "face": "Mo(321)", "about": "Part of a network of reactions for the thermal atomic layer deposition of Mo on itself. The slab was cut from the crystal at rev-vdW-DF2's lattice (a = 3.149 Å), and is 8.2 Å thick, with its lowest 45% of atoms held. It has narrow (110) terraces, between close-packed steps. In rev-vdW-DF2's tests of this slab with Cl, CO and an adatom, a finer k-mesh than the energies' moved an energy of adsorption by up to 0.02 eV (0.9%), a wider cell (where the site was the same) by 0.010 eV (0.5%), and more held layers by 0.007 eV (0.4%), where the percentages are of those energies' mean size.", "method": "Plane-wave PAW DFT. rev-vdW-DF2 made the structures and vibrations, from starts that learned potentials proposed, and r²SCAN+rVV10, optB88-vdW and RPBE are single points on those structures. optB88-vdW is close kin to rev-vdW-DF2, so their agreement shows little, and RPBE has no dispersion, so it binds large fragments too weakly. A star marks what is adsorbed. Each fragment is alone in its cell on a clean face, where a film that grows is crowded and rough. Energies are electronic, with no zero-point energy unless they say so. The slab is Mo66, with its lowest 30 atoms held, in a cell of 1.11 nm² by 25 Å, with a dipole correction. Its k-mesh is 2×2 shifted for structures and 3×3 for energies, which are extrapolated from a Gaussian smearing of 0.2 eV. Each energy had a search for lower electronic states. rev-vdW-DF2's also tested for a magnet, and the other methods have spin only where it found one. Free molecules and solids were relaxed in rev-vdW-DF2 too, in cells and meshes of their own, and each method has one cutoff for them and the slab. Atoms count as bonded within 1.22 times the sum of their covalent radii plus 0.1 Å, and hollows of different stacking aren't told apart. Wavenumbers are with the slab held still, so by the reduced mass the stretch of a bond to one of its atoms is too low, by up to about half where that atom is much the lighter.", "search": "The learned potential PET-MAD relaxed 112 starts, which were made by docking it at random sites. It then tried 96 changes to the lowest. Another learned potential relaxed 144 more starts. DFT relaxed 5 of the proposed structures.", "known_errors": ["Against 9 binding energies of H, O and small molecules on Ru, Rh and Ir, derived from measurements, the mean absolute error was 0.33 eV (29% of the mean size) in rev-vdW-DF2, 0.49 (43%) in r²SCAN+rVV10, 0.33 (29%) in optB88-vdW and 0.29 (25%) in RPBE. In rev-vdW-DF2, all of them were too strong. RPBE's error is mostly that of NH₃ and two alkanes, which it binds too weakly or not at all. In rev-vdW-DF2, 7 differences between them of over 0.2 eV (0.61 on average) were 25% off, and 100% had the right sign. So rev-vdW-DF2 missed our pass mark (0.2 eV and 25%, with differences under 50% off and 85% right in sign). Trends between faces are barely tested. No measured case had a halogen, a precursor or a large ligand, or was on Mo or a compound.", "In all 26 whole reactions that were checked against tabulated enthalpies (of metal halides, carbonyls and RuO₄), all four methods put the way from the gaseous precursor to the film too far uphill, by a mean 1.6 to 1.9 eV a molecule (47% to 57% of the mean size). Their spread doesn't show this error, and how it's shared among the steps is unknown.", "A random 75 early fragments were searched again, about three times as hard and from another seed. In rev-vdW-DF2 that found a state over 0.1 eV lower (3% of a mean formation energy) in 6 of them, by at most 0.8 eV. The larger ones among them had had about 50 to 65 starts on PET-MAD, where later ones have 112."], "first_starts_that_became_something_else_on_PET-MAD": {"MoO(OH)Cl* + Cl*": 26, "MoO(OH)* + 2 Cl*": 18, "MoOCl2* + OH*": 4, "MoOCl* + OH* + Cl*": 3, "others": 3}, "formation_energy_eV": {"reaction": "Mo(solid) + 2 HCl(g) + 2 H2O(g) → MoO(OH)Cl2* + 2.5 H2(g)", "rev-vdW-DF2": -6.59, "r²SCAN+rVV10": -7.15, "optB88-vdW": -6.82, "RPBE": -4.79, "range": "2.36 eV, 37% of their mean size (0.56 eV without RPBE)", "signs": "agree"}, "in_rev-vdW-DF2": {"bonded": "Mo to 6 Mo; Cl to 2 Mo (×2); O to 1 Mo; O to 2 Mo", "bonds_to_the_slab_Å": {"Mo1–Mo(s)": [2.65, 2.71, 2.74, 3.07, 3.12, 3.23], "Cl2–Mo(s)": [2.53, 2.71], "Cl3–Mo(s)": [2.54, 2.61], "O4–Mo(s)": [2.19], "O6–Mo(s)": [1.96, 2.12]}, "own_bonds_Å": {"Mo1–Cl2": 2.61, "Mo1–Cl3": 2.67, "Mo1–O4": 2.04, "O4–H5": 0.98, "Mo1–O6": 2.06}, "bader_charge_e": -1.87, "bader_charges_e": {"Mo1": 0.97, "Cl2": -0.6, "Cl3": -0.59, "O4": -1.12, "H5": 0.54, "O6": -1.07}, "work_function_eV": {"clean": 4.45, "with_it": 4.57}, "d_band_centre_of_the_bonded_atoms_when_clean_eV": -0.18, "largest_move_of_a_slab_atom_Å": 0.14, "wavenumbers_cm-1": "69 84 95 130 143 155 171 207 223 229 292 302 424 476 524 626 806 3429", "poses_and_their_eV_above_it_on_the_structures_mesh": [["Mo to 6 Mo; Cl to 2 Mo (×2); O to 1 Mo; O to 2 Mo", 0.0], ["Mo to 6 Mo; Cl to 2 Mo (×2); O to 1 Mo; O to 2 Mo", 0.15], ["Mo to 6 Mo; Cl to 2 Mo; Cl to 1 Mo; O to 2 Mo (×2)", 0.22], ["Mo to 4 Mo; Cl to 2 Mo (×2); O to 1 Mo; O to 2 Mo", 0.26], ["Mo to 6 Mo; Cl to 2 Mo; Cl to 1 Mo; O to 1 Mo; O to 2 Mo", 0.32]], "structure_Å": "Mo1 0.00 0.00 0.98; Cl2 2.20 1.17 1.77; Cl3 0.80 -2.38 1.87; O4 -0.74 1.87 1.36; H5 -1.72 1.92 1.38; O6 -1.76 -0.95 1.50; Mo(s) 0.95 -1.65 -1.48; Mo(s) -1.07 0.21 -1.49; Mo(s) -0.16 2.62 -0.62; Mo(s) 1.91 0.73 -0.70; Mo(s) -1.04 -2.39 0.11; Mo(s) -3.07 -0.52 0.12; Mo(s) 2.84 3.15 0.04; Mo(s) 0.94 -4.26 0.06"}, "run_times": ["a search for a fragment's poses with the learned potential PET-MAD (72 atoms): 823 s on 16 vCPUs (AMD EPYC).", "relaxations with a learned potential, and not DFT (72 atoms): 10 s on one shared H100.", "rev-vdW-DF2 relaxation of a slab, 6 runs (66 to 72 atoms): 29 to 519 s each on 16 vCPUs (AMD EPYC, Intel Xeon).", "rev-vdW-DF2 single point on a slab, with a search for lower electronic states, 3 runs (66 to 72 atoms): 16 to 459 s each on 16 vCPUs (AMD EPYC).", "r²SCAN+rVV10 single point on a slab, with a search for lower electronic states, 2 runs (66 to 72 atoms): 117 to 237 s each on 16 vCPUs (AMD EPYC, Intel Xeon).", "optB88-vdW single point on a slab, with a search for lower electronic states, 2 runs (66 to 72 atoms): 36 to 86 s each on 16 vCPUs (AMD EPYC).", "RPBE single point on a slab, with a search for lower electronic states, 2 runs (66 to 72 atoms): 34 to 67 s each on 16 vCPUs (AMD EPYC).", "rev-vdW-DF2 force constants of an adsorbate by finite differences in the DFT code (72 atoms): 837 s on 16 vCPUs (AMD EPYC)."]}